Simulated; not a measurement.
{"material": "VB₂ on InGaP₂(001)", "family": "metallic compounds on III–V and II–VI semiconductors", "design": {"semiconductor": "InGaP2", "face": "(001)", "contact": "VB2"}, "name": "VB₂ on InGaP₂(001)", "semiconductor": "InGaP2", "semiconductor_face": "(001)", "contact": "VB2", "contact_structure": "relaxed from COD 2107290", "contact_space_group": "P6/mmm", "spin": "none, so any magnetic order is left out", "terminating_element": null, "segregated_element": null, "method": "Periodic cells of alternating semiconductor and contact, each with two interfaces and its own orientation of the contact, which takes the strain. The learned potential PET-MAD chose each cell's endings and arrangement. Our DFT code then relaxed all but the semiconductor's middle in r²SCAN (PAW, 480 eV). A barrier joins r²SCAN's Fermi level to the bulk's HSE06 band edges through the electrostatic potential in that middle, with spin–orbit coupling in the valence edge. It and the interface energy are means of the cell's two interfaces. The interface energy is against the bulk semiconductor and the strained contact, whose strain energy is the learned potential's, at the chemical potentials given, which are in the middle of any range that is left free, and against the pure element for any added atoms. That with no reservoir has each cell at the potentials that favour it least, of those that the two crystals allow with the difference between the two mixed elements held as given. A relaxation has settled once its forces are under 0.12 eV/Å and the next step promises under 0.03 eV, or once they are under 0.35 eV/Å and two steps have gained under 0.03 eV.", "check_against_measurements": {"summary": "This method failed its comparison with measurements on such contacts. Against 47 published barriers of cleanly laid contacts on III–V crystals, nearly all pure metals and two on an antimony-covered face, it was 0.30 eV off (root mean square), and 0.19 eV too low on average. The difference between two contacts on one crystal was 0.22 eV off, which is worse than the 0.17 eV of predicting none, though the difference between two semiconductors under one metal did beat that. These compounds, the ordered alloys and interface energies are unchecked. So these values are this method's, and aren't known to be a real contact's.", "properties": {}}, "notes": ["every interface is clean and at 0 K; the search lets the outer 3 to 4 Å of each crystal mix, which for a reactive metal can take up most or all of the contact, as that may be only 11 Å thick", "the search is short and can miss the lowest arrangement, and the barriers have no image lowering or band bending", "the k-mesh is shifted to leave out the zone's centre, so states at a band's very edge aren't sampled; a negative barrier means that the Fermi level lies in the band, and its size is rough", "VASP supplied the band edges' small steps from the k-mesh to the true extrema, and the spin–orbit shift", "the two mixed elements' chemical potentials differ as the energies of formation of InP and GaP do, or as nearly as the contact allows", "InGaP₂ is an ordered crystal, which stands for the alloy with equal parts"], "caution": "Some of these results are doubtful; see the notes after them.", "electron_barrier_eV": 0.76, "hole_barrier_eV": 0.98, "hse06_band_gap_eV": 1.73, "interface_energy_J_per_m2": 1.64, "interface_energy_with_no_reservoir_J_per_m2": 2.35, "values_are": "means over the cells", "cells_without_a_result": 0, "barrier_standard_error_eV": 0.1, "barrier_standard_error_is": "from these cells' scatter", "chemical_potentials_against_the_elements_eV": {"In": -0.35, "Ga": -0.64, "P": -0.35, "V": -1.16, "B": -0.58}, "cells": [{"contact_face": "(10-10)", "contact_strains_percent": [-0.1, -1.0], "area_angstrom2": 80.1, "formula": "B90Ga20In20P47V54", "electron_barrier_eV": 0.86, "hole_barrier_eV": 0.88, "interface_energy_J_per_m2": 1.56, "rough_electron_barriers_at_the_semiconductors_upper_and_lower_faces_from_the_field_in_its_middle_eV": [0.7, 1.02], "k_mesh": [4, 4, 1], "largest_force_eV_per_angstrom": 0.114, "relaxation_settled": true, "thickest_mixed_layer_angstrom": 0.0, "contact_atoms": 144, "contact_atoms_over_3.6_angstrom_from_the_semiconductors": 91, "structure_from_the_learned_potential": {"lattice_angstrom": [[4.002, 8.004, 0.0], [-8.004, 4.002, 0.0], [-1.794, 2.363, 39.02]], "species": ["V", "V", "V", "V", "V", "V", "V", "V", "V", "B", "B", "B", "B", "B", "B", "B", "B", "B", "B", "B", "B", "B", "B", "B", "B", "B", "B", "V", "V", "V", "V", "V", "V", "V", "V", "V", "P", "P", "P", "P", "P", "P", "In", "In", "In", "In", "In", "P", "P", "P", "P", "P", "Ga", "Ga", "Ga", "Ga", "Ga", "P", "P", "P", "P", "P", "In", "In", "In", "In", "In", "P", "P", "P", "P", "P", "Ga", "Ga", "Ga", "Ga", "Ga", "P", "P", "P", "P", "P", "In", "In", "In", "In", "In", "P", "P", "P", "P", "P", "Ga", "Ga", "Ga", "Ga", "Ga", "P", "P", "P", "P", "P", "In", "In", "In", "In", "In", "P", "P", "P", "P", "P", "Ga", "Ga", "Ga", "Ga", "Ga", "P", "P", "P", "P", "P", "P", "V", "V", "V", "V", "V", "V", "V", "V", "V", "B", "B", "B", "B", "B", "B", "B", "B", "B", "B", "B", "B", "B", "B", "B", "B", "B", "B", "V", "V", "V", "V", "V", "V", "V", "V", "V", "B", "B", "B", "B", "B", "B", "B", "B", "B", "B", "B", "B", "B", "B", "B", "B", "B", "B", "V", "V", "V", "V", "V", "V", "V", "V", "V", "B", "B", "B", "B", "B", "B", "B", "B", "B", "B", "B", "B", "B", "B", "B", "B", "B", "B", "V", "V", "V", "V", "V", "V", "V", "V", "V", "B", "B", "B", "B", "B", "B", "B", "B", "B", "B", "B", "B", "B", "B", "B", "B", "B", "B"], "cartesian_positions_angstrom": [[-4.677, 5.387, -15.796], [-0.676, 6.722, -15.792], [0.659, 2.72, -15.793], [-2.016, 4.051, -15.792], [3.324, 8.053, -15.783], [1.992, 5.389, -15.784], [-3.336, 8.057, -15.784], [0.658, 9.386, -15.776], [-2.014, 10.719, -15.775], [-0.024, 4.714, -14.924], [-5.322, 7.399, -14.92], [-2.672, 6.059, -14.919], [-6.684, 4.716, -14.918], [-4.026, 3.376, -14.917], [-1.336, 2.057, -14.909], [1.327, 7.39, -14.905], [-4.016, 10.049, -14.893], [-1.331, 8.722, -14.89], [-6.003, 6.056, -14.091], [-3.35, 4.726, -14.078], [0.66, 6.052, -14.07], [1.989, 8.726, -14.045], [-2.002, 7.38, -14.042], [-3.341, 11.387, -14.043], [-0.681, 3.39, -13.993], [-4.666, 8.724, -13.978], [-0.678, 10.056, -13.975], [1.324, 4.054, -13.368], [-2.678, 2.73, -13.334], [-5.356, 4.098, -13.304], [-1.351, 5.412, -13.301], [-0.002, 1.358, -13.295], [-2.66, 9.383, -13.287], [-3.99, 6.697, -13.291], [2.651, 6.76, -13.263], [-0.01, 7.997, -13.261], [-3.334, 4.611, -12.077], [-6.077, 6.183, -12.059], [0.711, 5.927, -12.052], [-3.296, 11.298, -12.011], [1.902, 8.874, -11.976], [-2.07, 7.536, -11.842], [-2.066, 9.762, -10.094], [-1.95, 2.551, -9.885], [-1.934, 5.592, -9.861], [2.001, 5.421, -9.756], [-5.966, 6.608, -9.562], [-0.04, 10.017, -8.481], [-3.956, 10.013, -8.375], [-0.032, 1.996, -8.29], [0.019, 6.018, -8.284], [-3.917, 5.993, -8.292], [-4.049, 3.973, -7.049], [-3.93, 8.024, -7.008], [0.008, -0.01, -7.033], [-0.018, 4.009, -6.965], [0.01, 8.048, -7.073], [-6.012, 3.995, -5.714], [2.032, 4.001, -5.72], [1.999, 8.007, -5.737], [-2.042, 3.99, -5.713], [-1.956, 8.02, -5.707], [-2.001, 10.005, -4.164], [-6.003, 6.003, -4.164], [2.001, 6.003, -4.164], [-2.001, 2.001, -4.164], [-2.001, 6.003, -4.164], [0.0, 10.005, -2.616], [-4.002, 6.003, -2.616], [-4.002, 10.005, -2.616], [0.0, 2.001, -2.616], [0.0, 6.003, -2.616], [-4.002, 4.002, -1.308], [-4.002, 8.004, -1.308], [0.0, 0.0, -1.308], [0.0, 4.002, -1.308], [0.0, 8.004, -1.308], [-6.003, 4.002, 0.0], [2.001, 4.002, 0.0], [2.001, 8.004, 0.0], [-2.001, 4.002, 0.0], [-2.001, 8.004, 0.0], [-2.001, 10.005, 1.549], [-6.003, 6.003, 1.549], [2.001, 6.003, 1.549], [-2.001, 2.001, 1.549], [-2.001, 6.003, 1.549], [0.0, 10.005, 3.098], [-4.002, 6.003, 3.098], [-4.002, 10.005, 3.098], [0.0, 2.001, 3.098], [0.0, 6.003, 3.098], [-4.002, 4.002, 4.406], [-4.002, 8.004, 4.406], [0.0, 0.0, 4.406], [0.0, 4.002, 4.406], [0.0, 8.004, 4.406], [-6.004, 4.043, 5.708], [1.988, 3.993, 5.679], [1.998, 8.044, 5.755], [-1.992, 3.971, 5.729], [-1.99, 7.944, 5.731], [-1.958, 10.008, 7.164], [1.96, 5.978, 7.204], [-6.087, 6.053, 7.269], [-1.937, 5.934, 7.313], [-2.0, 2.034, 7.362], [-3.986, 9.975, 8.656], [-4.044, 5.905, 8.75], [-0.071, 9.961, 8.876], [0.086, 5.906, 8.919], [-0.004, 2.156, 8.973], [-3.497, 7.917, 9.857], [3.797, 7.987, 9.926], [-4.535, 3.976, 10.112], [0.099, 7.943, 10.145], [0.185, 4.106, 10.599], [-1.771, 7.25, 11.614], [2.095, 8.419, 11.626], [-2.887, 4.192, 11.724], [-2.928, 11.038, 11.73], [-5.887, 5.789, 11.74], [-4.723, 8.537, 11.742], [-3.805, 6.422, 12.963], [-1.122, 5.117, 12.957], [0.194, 7.767, 12.983], [-5.112, 3.771, 12.992], [1.494, 3.747, 12.995], [0.214, 1.029, 13.012], [-2.506, 9.081, 13.022], [2.891, 6.455, 13.029], [-2.45, 2.352, 13.059], [-0.458, 9.745, 13.681], [0.854, 5.77, 13.683], [-0.475, 3.067, 13.704], [-3.113, 4.397, 13.727], [-5.809, 5.753, 13.736], [-4.484, 8.418, 13.756], [-1.789, 7.087, 13.756], [-3.13, 11.086, 13.771], [2.201, 8.405, 13.782], [-2.464, 5.746, 14.583], [0.182, 4.425, 14.592], [-1.129, 8.427, 14.604], [-5.138, 7.081, 14.608], [1.518, 7.075, 14.612], [-3.792, 3.063, 14.61], [-1.117, 1.74, 14.623], [-6.464, 4.415, 14.622], [-3.811, 9.751, 14.629], [-4.463, 5.078, 15.472], [-3.137, 7.746, 15.482], [2.192, 5.083, 15.484], [0.867, 2.415, 15.484], [-1.799, 3.744, 15.482], [-1.8, 10.414, 15.487], [-0.472, 6.417, 15.489], [0.868, 9.079, 15.5], [3.533, 7.746, 15.505], [-1.132, 1.746, 16.354], [-6.466, 4.414, 16.35], [-3.802, 3.078, 16.342], [1.53, 7.079, 16.349], [-3.804, 9.748, 16.355], [-1.134, 8.417, 16.343], [0.197, 4.415, 16.334], [-5.136, 7.081, 16.342], [-2.468, 5.746, 16.334], [2.199, 8.414, 17.211], [-3.132, 11.083, 17.21], [-0.468, 9.75, 17.207], [0.864, 5.746, 17.206], [-4.474, 8.414, 17.206], [-1.803, 7.081, 17.201], [-0.466, 3.083, 17.205], [-5.802, 5.749, 17.205], [-3.134, 4.413, 17.201], [2.866, 6.414, 18.073], [-2.469, 9.082, 18.071], [0.198, 7.747, 18.072], [1.532, 3.747, 18.069], [-3.802, 6.414, 18.068], [-1.135, 5.081, 18.067], [0.2, 1.08, 18.073], [-5.135, 3.747, 18.07], [-2.468, 2.414, 18.071], [2.201, 8.416, 18.933], [-3.135, 11.084, 18.932], [-0.467, 9.75, 18.93], [0.866, 5.748, 18.93], [-4.47, 8.415, 18.93], [-1.802, 7.081, 18.927], [-0.468, 3.081, 18.93], [-5.803, 5.747, 18.929], [-3.136, 4.414, 18.927], [1.533, 7.083, 19.791], [-3.803, 9.751, 19.79], [-1.135, 8.416, 19.788], [0.199, 4.415, 19.789], [-5.137, 7.082, 19.788], [-2.469, 5.748, 19.787], [-1.135, 1.746, 19.791], [-6.47, 4.414, 19.791], [-3.803, 3.08, 19.79], [2.2, 5.082, 20.647], [-3.136, 7.749, 20.645], [-0.468, 6.416, 20.647], [0.866, 2.412, 20.648], [-4.471, 5.079, 20.648], [-1.803, 3.746, 20.647], [3.535, 7.75, 20.652], [-1.802, 10.417, 20.649], [0.867, 9.084, 20.648], [1.536, 7.085, 21.515], [-3.801, 9.754, 21.515], [-1.133, 8.416, 21.512], [0.198, 4.416, 21.512], [-5.137, 7.079, 21.51], [-2.47, 5.747, 21.51], [-1.136, 1.743, 21.516], [-6.472, 4.412, 21.516], [-3.803, 3.081, 21.516], [0.87, 5.753, 22.371], [-4.469, 8.417, 22.366], [-1.804, 7.081, 22.368], [-0.469, 3.079, 22.369], [-5.808, 5.744, 22.373], [-3.136, 4.416, 22.376], [2.199, 8.415, 22.384], [-3.134, 11.086, 22.384], [-0.467, 9.751, 22.375]]}, "structure_relaxed_in_r2scan": {"lattice_angstrom": [[4.002, 8.004, 0.0], [-8.004, 4.002, 0.0], [-1.797, 2.364, 39.062]], "species": ["V", "V", "V", "V", "V", "V", "V", "V", "V", "B", "B", "B", "B", "B", "B", "B", "B", "B", "B", "B", "B", "B", "B", "B", "B", "B", "B", "V", "V", "V", "V", "V", "V", "V", "V", "V", "P", "P", "P", "P", "P", "P", "In", "In", "In", "In", "In", "P", "P", "P", "P", "P", "Ga", "Ga", "Ga", "Ga", "Ga", "P", "P", "P", "P", "P", "In", "In", "In", "In", "In", "P", "P", "P", "P", "P", "Ga", "Ga", "Ga", "Ga", "Ga", "P", "P", "P", "P", "P", "In", "In", "In", "In", "In", "P", "P", "P", "P", "P", "Ga", "Ga", "Ga", "Ga", "Ga", "P", "P", "P", "P", "P", "In", "In", "In", "In", "In", "P", "P", "P", "P", "P", "Ga", "Ga", "Ga", "Ga", "Ga", "P", "P", "P", "P", "P", "P", "V", "V", "V", "V", "V", "V", "V", "V", "V", "B", "B", "B", "B", "B", "B", "B", "B", "B", "B", "B", "B", "B", "B", "B", "B", "B", "B", "V", "V", "V", "V", "V", "V", "V", "V", "V", "B", "B", "B", "B", "B", "B", "B", "B", "B", "B", "B", "B", "B", "B", "B", "B", "B", "B", "V", "V", "V", "V", "V", "V", "V", "V", "V", "B", "B", "B", "B", "B", "B", "B", "B", "B", "B", "B", "B", "B", "B", "B", "B", "B", "B", "V", "V", "V", "V", "V", "V", "V", "V", "V", "B", "B", "B", "B", "B", "B", "B", "B", "B", "B", "B", "B", "B", "B", "B", "B", "B", "B"], "cartesian_positions_angstrom": [[-4.667, 5.383, -15.83], [-0.671, 6.721, -15.828], [0.665, 2.717, -15.805], [-2.009, 4.045, -15.807], [3.335, 8.054, -15.817], [1.996, 5.39, -15.795], [-3.336, 8.054, -15.797], [0.66, 9.384, -15.788], [-2.007, 10.725, -15.787], [-0.022, 4.719, -14.945], [-5.315, 7.394, -14.948], [-2.666, 6.062, -14.954], [-6.679, 4.716, -14.945], [-4.023, 3.381, -14.948], [-1.325, 2.051, -14.938], [1.33, 7.389, -14.932], [-4.013, 10.054, -14.917], [-1.329, 8.719, -14.92], [-5.982, 6.04, -14.103], [-3.342, 4.739, -14.097], [0.663, 6.059, -14.075], [2.002, 8.714, -14.047], [-1.993, 7.373, -14.054], [-3.336, 11.396, -14.043], [-0.674, 3.387, -14.027], [-4.67, 8.725, -14.012], [-0.674, 10.054, -14.011], [1.326, 4.035, -13.387], [-2.688, 2.719, -13.366], [-5.33, 4.098, -13.314], [-1.34, 5.42, -13.312], [0.01, 1.369, -13.312], [-2.662, 9.384, -13.309], [-3.987, 6.708, -13.323], [2.668, 6.773, -13.267], [-0.015, 7.988, -13.28], [-3.282, 4.599, -12.075], [-6.051, 6.208, -12.038], [0.723, 5.892, -12.032], [-3.28, 11.308, -12.002], [1.913, 8.893, -11.982], [-2.086, 7.58, -11.856], [-2.058, 9.67, -10.065], [-1.949, 2.641, -9.842], [-1.934, 5.574, -9.834], [1.974, 5.392, -9.701], [-5.981, 6.608, -9.53], [-0.037, 10.001, -8.469], [-3.965, 10.008, -8.37], [-0.041, 1.976, -8.271], [-0.005, 6.041, -8.257], [-3.923, 5.995, -8.268], [-4.068, 3.967, -7.05], [-3.939, 8.018, -6.999], [0.001, -0.018, -7.024], [-0.032, 4.004, -6.962], [0.007, 8.059, -7.052], [-6.021, 3.994, -5.704], [2.019, 4.005, -5.714], [1.997, 8.006, -5.723], [-2.056, 3.989, -5.707], [-1.963, 8.02, -5.694], [-2.001, 10.005, -4.164], [-6.003, 6.003, -4.164], [2.001, 6.003, -4.164], [-2.001, 2.001, -4.164], [-2.001, 6.003, -4.164], [0.0, 10.005, -2.616], [-4.002, 6.003, -2.616], [-4.002, 10.005, -2.616], [0.0, 2.001, -2.616], [0.0, 6.003, -2.616], [-4.002, 4.002, -1.308], [-4.002, 8.004, -1.308], [0.0, 0.0, -1.308], [0.0, 4.002, -1.308], [0.0, 8.004, -1.308], [-6.003, 4.002, 0.0], [2.001, 4.002, 0.0], [2.001, 8.004, 0.0], [-2.001, 4.002, 0.0], [-2.001, 8.004, 0.0], [-2.001, 10.005, 1.549], [-6.003, 6.003, 1.549], [2.001, 6.003, 1.549], [-2.001, 2.001, 1.549], [-2.001, 6.003, 1.549], [0.0, 10.005, 3.098], [-4.002, 6.003, 3.098], [-4.002, 10.005, 3.098], [0.0, 2.001, 3.098], [0.0, 6.003, 3.098], [-4.002, 4.002, 4.406], [-4.002, 8.004, 4.406], [0.0, 0.0, 4.406], [0.0, 4.002, 4.406], [0.0, 8.004, 4.406], [-6.002, 4.042, 5.712], [1.988, 3.994, 5.672], [2.001, 8.047, 5.748], [-1.992, 3.972, 5.718], [-1.994, 7.946, 5.726], [-1.948, 10.002, 7.175], [1.973, 5.978, 7.201], [-6.083, 6.059, 7.273], [-1.93, 5.929, 7.31], [-1.997, 2.038, 7.369], [-3.98, 9.97, 8.665], [-4.036, 5.895, 8.746], [-0.066, 9.973, 8.897], [0.096, 5.91, 8.907], [0.0, 2.168, 8.969], [-3.528, 7.892, 9.863], [3.831, 8.005, 9.919], [-4.639, 3.977, 10.124], [0.128, 7.944, 10.118], [0.172, 4.129, 10.62], [-1.763, 7.227, 11.617], [2.112, 8.412, 11.643], [-2.917, 4.198, 11.708], [-2.83, 11.009, 11.655], [-5.901, 5.812, 11.711], [-4.771, 8.576, 11.707], [-3.811, 6.432, 12.949], [-1.132, 5.099, 12.956], [0.198, 7.769, 12.973], [-5.098, 3.771, 12.99], [1.493, 3.754, 12.998], [0.211, 1.027, 12.984], [-2.5, 9.091, 13.017], [2.878, 6.459, 13.037], [-2.441, 2.367, 13.06], [-0.441, 9.74, 13.697], [0.851, 5.774, 13.679], [-0.483, 3.069, 13.704], [-3.102, 4.401, 13.723], [-5.806, 5.755, 13.732], [-4.484, 8.424, 13.732], [-1.787, 7.086, 13.732], [-3.139, 11.094, 13.743], [2.194, 8.405, 13.77], [-2.462, 5.751, 14.59], [0.182, 4.426, 14.592], [-1.125, 8.425, 14.605], [-5.137, 7.086, 14.606], [1.517, 7.078, 14.617], [-3.793, 3.069, 14.613], [-1.116, 1.739, 14.626], [-6.461, 4.415, 14.612], [-3.805, 9.754, 14.624], [-4.46, 5.088, 15.476], [-3.139, 7.743, 15.482], [2.194, 5.085, 15.468], [0.872, 2.414, 15.47], [-1.795, 3.749, 15.481], [-1.797, 10.418, 15.472], [-0.468, 6.414, 15.467], [0.864, 9.088, 15.486], [3.544, 7.749, 15.503], [-1.127, 1.746, 16.354], [-6.466, 4.415, 16.347], [-3.805, 3.083, 16.346], [1.534, 7.082, 16.35], [-3.8, 9.749, 16.35], [-1.135, 8.419, 16.343], [0.198, 4.416, 16.336], [-5.131, 7.082, 16.341], [-2.471, 5.749, 16.336], [2.203, 8.415, 17.213], [-3.13, 11.085, 17.208], [-0.468, 9.752, 17.205], [0.866, 5.748, 17.204], [-4.468, 8.415, 17.204], [-1.803, 7.082, 17.201], [-0.465, 3.084, 17.204], [-5.798, 5.749, 17.204], [-3.133, 4.417, 17.204], [2.87, 6.414, 18.079], [-2.464, 9.082, 18.078], [0.197, 7.748, 18.077], [1.535, 3.747, 18.072], [-3.802, 6.415, 18.075], [-1.129, 5.084, 18.074], [0.201, 1.079, 18.08], [-5.134, 3.749, 18.078], [-2.469, 2.415, 18.078], [2.2, 8.417, 18.935], [-3.131, 11.085, 18.933], [-0.467, 9.75, 18.933], [0.871, 5.749, 18.93], [-4.467, 8.416, 18.93], [-1.802, 7.083, 18.928], [-0.466, 3.081, 18.932], [-5.804, 5.748, 18.93], [-3.133, 4.415, 18.929], [1.537, 7.082, 19.802], [-3.801, 9.75, 19.8], [-1.135, 8.418, 19.801], [0.202, 4.415, 19.799], [-5.135, 7.082, 19.797], [-2.468, 5.75, 19.798], [-1.132, 1.748, 19.801], [-6.468, 4.414, 19.805], [-3.801, 3.079, 19.802], [2.201, 5.084, 20.652], [-3.132, 7.749, 20.647], [-0.464, 6.417, 20.654], [0.87, 2.412, 20.652], [-4.468, 5.076, 20.654], [-1.801, 3.745, 20.65], [3.535, 7.75, 20.654], [-1.802, 10.418, 20.653], [0.87, 9.082, 20.654], [1.537, 7.087, 21.53], [-3.799, 9.754, 21.524], [-1.135, 8.418, 21.525], [0.2, 4.416, 21.522], [-5.134, 7.081, 21.519], [-2.466, 5.747, 21.525], [-1.136, 1.746, 21.528], [-6.472, 4.413, 21.532], [-3.798, 3.079, 21.527], [0.873, 5.751, 22.386], [-4.468, 8.418, 22.379], [-1.805, 7.082, 22.387], [-0.469, 3.08, 22.385], [-5.807, 5.747, 22.386], [-3.13, 4.413, 22.391], [2.198, 8.42, 22.401], [-3.13, 11.084, 22.398], [-0.466, 9.752, 22.393]]}}, {"contact_face": "(10-11)", "contact_strains_percent": [0.8, 0.5], "area_angstrom2": 96.1, "formula": "B112Ga24In24P53V56", "electron_barrier_eV": 0.66, "hole_barrier_eV": 1.08, "interface_energy_J_per_m2": 1.71, "rough_electron_barriers_at_the_semiconductors_upper_and_lower_faces_from_the_field_in_its_middle_eV": [0.54, 0.77], "k_mesh": [4, 2, 1], "largest_force_eV_per_angstrom": 0.097, "relaxation_settled": true, "thickest_mixed_layer_angstrom": 0.0, "contact_atoms": 168, "contact_atoms_over_3.6_angstrom_from_the_semiconductors": 118, "structure_from_the_learned_potential": {"lattice_angstrom": [[8.004, 0.0, 0.0], [0.0, 12.006, 0.0], [-1.293, -5.964, 37.935]], "species": ["B", "B", "B", "B", "B", "B", "B", "B", "V", "V", "V", "V", "V", "V", "V", "V", "B", "B", "B", "B", "B", "B", "B", "B", "B", "B", "B", "B", "B", "B", "B", "B", "V", "V", "V", "V", "V", "V", "V", "V", "B", "B", "B", "B", "B", "B", "B", "B", "P", "P", "P", "P", "In", "In", "In", "In", "In", "In", "P", "P", "P", "P", "P", "P", "Ga", "Ga", "Ga", "Ga", "Ga", "Ga", "P", "P", "P", "P", "P", "P", "In", "In", "In", "In", "In", "In", "P", "P", "P", "P", "P", "P", "Ga", "Ga", "Ga", "Ga", "Ga", "Ga", "P", "P", "P", "P", "P", "P", "In", "In", "In", "In", "In", "In", "P", "P", "P", "P", "P", "P", "Ga", "Ga", "Ga", "Ga", "Ga", "Ga", "P", "P", "P", "P", "P", "P", "In", "In", "In", "In", "In", "In", "P", "P", "P", "P", "P", "P", "Ga", "Ga", "Ga", "Ga", "Ga", "Ga", "P", "P", "P", "P", "P", "P", "P", "B", "B", "B", "B", "B", "B", "B", "B", "V", "V", "V", "V", "V", "V", "V", "V", "B", "B", "B", "B", "B", "B", "B", "B", "B", "B", "B", "B", "B", "B", "B", "B", "V", "V", "V", "V", "V", "V", "V", "V", "B", "B", "B", "B", "B", "B", "B", "B", "B", "B", "B", "B", "B", "B", "B", "B", "V", "V", "V", "V", "V", "V", "V", "V", "B", "B", "B", "B", "B", "B", "B", "B", "B", "B", "B", "B", "B", "B", "B", "B", "V", "V", "V", "V", "V", "V", "V", "V", "B", "B", "B", "B", "B", "B", "B", "B", "B", "B", "B", "B", "B", "B", "B", "B", "V", "V", "V", "V", "V", "V", "V", "V", "B", "B", "B", "B", "B", "B", "B", "B"], "cartesian_positions_angstrom": [[1.655, 11.255, -15.091], [5.657, 0.762, -15.091], [5.659, 6.757, -15.072], [1.656, 5.261, -15.071], [5.663, 3.759, -15.059], [1.661, 8.258, -15.06], [1.666, 2.259, -15.057], [5.668, 9.758, -15.058], [3.375, 9.756, -14.778], [7.377, 2.26, -14.776], [7.374, 5.264, -14.767], [3.372, 6.753, -14.768], [3.374, 0.756, -14.751], [7.377, 11.26, -14.751], [3.372, 3.756, -14.733], [7.374, 8.26, -14.734], [1.098, 0.748, -14.425], [5.1, 11.268, -14.424], [5.086, 2.268, -14.411], [1.084, 9.748, -14.412], [5.09, 5.248, -14.408], [1.088, 6.768, -14.408], [5.095, 8.254, -14.402], [1.093, 3.762, -14.401], [4.009, 11.248, -13.06], [0.008, 0.769, -13.059], [4.035, 2.251, -13.001], [0.033, 9.766, -13.001], [4.025, 5.265, -12.995], [0.022, 6.753, -12.995], [3.996, 8.256, -12.992], [7.998, 3.762, -12.992], [1.727, 11.242, -12.921], [5.731, 0.776, -12.92], [1.7, 5.268, -12.887], [5.702, 6.75, -12.888], [5.691, 9.771, -12.841], [1.69, 2.246, -12.841], [5.767, 3.763, -12.823], [1.765, 8.254, -12.823], [7.429, 2.249, -12.511], [3.427, 9.767, -12.512], [3.419, 6.747, -12.493], [7.422, 5.27, -12.492], [3.54, 0.745, -12.356], [7.54, 11.272, -12.357], [3.543, 3.748, -12.33], [7.545, 8.269, -12.329], [2.288, 0.455, -11.002], [6.287, 11.56, -11.003], [6.245, 8.118, -10.995], [2.244, 3.901, -10.996], [1.972, 9.701, -10.256], [5.969, 2.318, -10.256], [2.04, 6.472, -10.141], [6.043, 5.55, -10.143], [1.946, 2.151, -9.214], [5.95, 9.87, -9.21], [0.026, 6.001, -8.502], [4.028, 6.013, -8.504], [7.716, 2.035, -8.275], [3.715, 9.981, -8.274], [0.215, 9.983, -8.273], [4.215, 2.032, -8.274], [-0.019, 0.001, -7.004], [-0.011, 4.083, -7.038], [0.031, 7.936, -7.046], [3.983, 12.017, -7.002], [4.033, 4.079, -7.048], [3.99, 7.933, -7.038], [5.987, -0.03, -5.707], [6.01, 4.049, -5.708], [6.014, 7.999, -5.748], [1.985, 12.036, -5.706], [2.012, 4.007, -5.748], [2.009, 7.956, -5.708], [6.003, 10.005, -4.164], [6.003, 2.001, -4.164], [6.003, 6.003, -4.164], [2.001, 10.005, -4.164], [2.001, 2.001, -4.164], [2.001, 6.003, -4.164], [8.004, 10.005, -2.616], [0.0, 2.001, -2.616], [0.0, 6.003, -2.616], [4.002, 10.005, -2.616], [4.002, 2.001, -2.616], [4.002, 6.003, -2.616], [0.0, 0.0, -1.308], [0.0, 4.002, -1.308], [0.0, 8.004, -1.308], [4.002, 12.006, -1.308], [4.002, 4.002, -1.308], [4.002, 8.004, -1.308], [6.003, 0.0, 0.0], [6.003, 4.002, 0.0], [6.003, 8.004, 0.0], [2.001, 12.006, 0.0], [2.001, 4.002, 0.0], [2.001, 8.004, 0.0], [6.003, 10.005, 1.549], [6.003, 2.001, 1.549], [6.003, 6.003, 1.549], [2.001, 10.005, 1.549], [2.001, 2.001, 1.549], [2.001, 6.003, 1.549], [8.004, 10.005, 3.098], [0.0, 2.001, 3.098], [0.0, 6.003, 3.098], [4.002, 10.005, 3.098], [4.002, 2.001, 3.098], [4.002, 6.003, 3.098], [0.0, 0.0, 4.406], [0.0, 4.002, 4.406], [0.0, 8.004, 4.406], [4.002, 12.006, 4.406], [4.002, 4.002, 4.406], [4.002, 8.004, 4.406], [6.002, -0.042, 5.75], [6.005, 3.98, 5.694], [6.0, 8.032, 5.738], [2.0, 12.01, 5.722], [2.0, 3.982, 5.719], [2.007, 8.026, 5.686], [2.022, 6.028, 7.193], [6.01, 5.985, 7.207], [5.996, 1.991, 7.246], [2.013, 10.003, 7.252], [1.961, 1.989, 7.29], [5.985, 9.992, 7.372], [0.022, 6.088, 8.724], [4.008, 5.938, 8.749], [4.001, 1.917, 8.802], [0.066, 10.047, 8.868], [7.95, 2.072, 8.867], [3.922, 9.907, 8.935], [3.971, 3.942, 10.051], [0.099, 4.166, 10.072], [0.081, 8.02, 10.122], [0.083, 0.057, 10.162], [4.058, 11.949, 10.182], [4.042, 7.83, 10.169], [5.949, 4.619, 11.358], [1.953, 7.342, 11.464], [6.051, 8.081, 11.513], [2.023, 0.465, 11.524], [2.022, 3.896, 11.521], [6.056, 11.46, 11.537], [5.875, 2.352, 11.551], [4.794, 5.257, 13.008], [4.689, 2.29, 13.013], [0.768, 6.823, 13.024], [4.766, 8.297, 13.041], [4.751, 11.322, 13.05], [0.76, 0.773, 13.059], [0.747, 3.795, 13.054], [0.825, 9.801, 13.138], [6.505, 9.802, 13.407], [2.456, 2.273, 13.426], [2.5, 5.322, 13.43], [6.518, 6.801, 13.505], [6.518, 0.804, 13.507], [2.485, 8.336, 13.53], [2.474, 11.274, 13.536], [6.513, 3.769, 13.54], [4.193, 9.803, 13.584], [4.232, 6.78, 13.595], [0.205, 5.31, 13.602], [0.217, 2.285, 13.638], [0.213, 11.283, 13.649], [0.218, 8.314, 13.65], [4.198, 3.795, 13.662], [4.197, 0.79, 13.668], [3.142, 6.802, 15.013], [3.118, 3.8, 15.019], [7.126, 8.297, 15.028], [7.145, 5.3, 15.03], [7.126, 11.298, 15.035], [3.12, 0.79, 15.039], [7.141, 2.292, 15.044], [3.149, 9.8, 15.052], [4.844, 2.295, 15.367], [0.846, 3.797, 15.365], [4.856, 8.295, 15.369], [4.854, 5.293, 15.366], [0.856, 6.804, 15.37], [4.852, 11.303, 15.374], [0.843, 0.789, 15.381], [0.839, 9.798, 15.411], [6.554, 9.798, 15.673], [2.56, 5.302, 15.671], [2.553, 2.297, 15.676], [6.568, 6.797, 15.694], [6.563, 0.793, 15.701], [2.574, 8.295, 15.705], [6.57, 3.798, 15.705], [2.564, 11.299, 15.713], [1.436, 5.299, 16.985], [5.43, 3.797, 16.994], [1.436, 8.296, 17.004], [5.435, 6.798, 16.992], [1.431, 11.301, 17.009], [5.436, 9.799, 16.991], [1.432, 2.297, 16.99], [5.429, 0.795, 16.996], [7.159, 8.298, 17.33], [3.16, 6.798, 17.326], [7.156, 11.299, 17.332], [3.159, 9.798, 17.339], [7.155, 2.297, 17.332], [3.155, 0.795, 17.334], [7.16, 5.296, 17.328], [3.154, 3.797, 17.324], [0.873, 6.796, 17.644], [4.872, 5.297, 17.641], [0.873, 9.798, 17.657], [4.876, 8.298, 17.644], [0.87, 0.797, 17.649], [4.874, 11.299, 17.647], [0.872, 3.798, 17.641], [4.87, 2.296, 17.644], [7.748, 6.798, 18.95], [3.745, 5.297, 18.948], [7.747, 9.8, 18.957], [3.747, 8.298, 18.953], [7.746, 0.796, 18.954], [3.746, 11.301, 18.955], [7.748, 3.797, 18.95], [3.745, 2.296, 18.952], [5.466, 9.799, 19.279], [1.465, 8.298, 19.281], [5.465, 0.795, 19.28], [1.464, 11.3, 19.282], [5.466, 3.796, 19.276], [1.463, 2.296, 19.276], [5.466, 6.797, 19.276], [1.465, 5.296, 19.274], [7.187, 8.298, 19.602], [3.184, 6.798, 19.602], [7.185, 11.301, 19.606], [3.184, 9.799, 19.608], [7.184, 2.296, 19.605], [3.184, 0.795, 19.605], [7.186, 5.296, 19.603], [3.184, 3.796, 19.599], [6.057, 8.301, 20.904], [2.056, 6.8, 20.911], [6.055, 11.302, 20.908], [2.056, 9.799, 20.917], [6.057, 2.297, 20.915], [2.053, 0.795, 20.908], [6.058, 5.296, 20.91], [2.055, 3.795, 20.902], [3.77, 11.299, 21.229], [7.777, 9.799, 21.231], [3.774, 2.296, 21.23], [7.772, 0.796, 21.229], [3.774, 5.294, 21.222], [7.774, 3.792, 21.223], [3.773, 8.302, 21.224], [7.776, 6.8, 21.222], [5.493, 9.801, 21.557], [1.498, 8.3, 21.568], [5.497, 0.797, 21.562], [1.495, 11.299, 21.563], [5.499, 3.795, 21.567], [1.49, 2.294, 21.556], [5.499, 6.798, 21.552], [1.497, 5.296, 21.552]]}, "structure_relaxed_in_r2scan": {"lattice_angstrom": [[8.004, 0.0, 0.0], [0.0, 12.006, 0.0], [-1.311, -5.966, 37.926]], "species": ["B", "B", "B", "B", "B", "B", "B", "B", "V", "V", "V", "V", "V", "V", "V", "V", "B", "B", "B", "B", "B", "B", "B", "B", "B", "B", "B", "B", "B", "B", "B", "B", "V", "V", "V", "V", "V", "V", "V", "V", "B", "B", "B", "B", "B", "B", "B", "B", "P", "P", "P", "P", "In", "In", "In", "In", "In", "In", "P", "P", "P", "P", "P", "P", "Ga", "Ga", "Ga", "Ga", "Ga", "Ga", "P", "P", "P", "P", "P", "P", "In", "In", "In", "In", "In", "In", "P", "P", "P", "P", "P", "P", "Ga", "Ga", "Ga", "Ga", "Ga", "Ga", "P", "P", "P", "P", "P", "P", "In", "In", "In", "In", "In", "In", "P", "P", "P", "P", "P", "P", "Ga", "Ga", "Ga", "Ga", "Ga", "Ga", "P", "P", "P", "P", "P", "P", "In", "In", "In", "In", "In", "In", "P", "P", "P", "P", "P", "P", "Ga", "Ga", "Ga", "Ga", "Ga", "Ga", "P", "P", "P", "P", "P", "P", "P", "B", "B", "B", "B", "B", "B", "B", "B", "V", "V", "V", "V", "V", "V", "V", "V", "B", "B", "B", "B", "B", "B", "B", "B", "B", "B", "B", "B", "B", "B", "B", "B", "V", "V", "V", "V", "V", "V", "V", "V", "B", "B", "B", "B", "B", "B", "B", "B", "B", "B", "B", "B", "B", "B", "B", "B", "V", "V", "V", "V", "V", "V", "V", "V", "B", "B", "B", "B", "B", "B", "B", "B", "B", "B", "B", "B", "B", "B", "B", "B", "V", "V", "V", "V", "V", "V", "V", "V", "B", "B", "B", "B", "B", "B", "B", "B", "B", "B", "B", "B", "B", "B", "B", "B", "V", "V", "V", "V", "V", "V", "V", "V", "B", "B", "B", "B", "B", "B", "B", "B"], "cartesian_positions_angstrom": [[1.661, 11.254, -15.075], [5.661, 0.763, -15.075], [5.663, 6.757, -15.059], [1.662, 5.26, -15.058], [5.67, 3.761, -15.048], [1.668, 8.257, -15.048], [1.672, 2.26, -15.034], [5.674, 9.757, -15.037], [3.37, 9.76, -14.747], [7.371, 2.255, -14.746], [7.374, 5.268, -14.74], [3.373, 6.75, -14.742], [3.381, 0.763, -14.734], [7.383, 11.255, -14.731], [3.391, 3.753, -14.714], [7.391, 8.264, -14.712], [1.105, 0.747, -14.39], [5.107, 11.27, -14.392], [5.096, 2.272, -14.38], [1.094, 9.746, -14.381], [5.099, 5.25, -14.385], [1.096, 6.768, -14.386], [5.104, 8.256, -14.374], [1.103, 3.762, -14.371], [4.005, 11.248, -13.034], [0.003, 0.768, -13.034], [4.037, 2.251, -12.977], [0.034, 9.766, -12.98], [4.032, 5.263, -12.975], [0.028, 6.754, -12.977], [3.995, 8.257, -12.966], [7.996, 3.761, -12.965], [1.714, 11.253, -12.898], [5.717, 0.763, -12.898], [1.702, 5.254, -12.869], [5.704, 6.765, -12.87], [5.694, 9.764, -12.81], [1.689, 2.252, -12.809], [5.755, 3.775, -12.802], [1.754, 8.242, -12.802], [7.428, 2.254, -12.498], [3.424, 9.763, -12.5], [3.417, 6.748, -12.495], [7.419, 5.27, -12.494], [3.536, 0.741, -12.327], [7.537, 11.276, -12.327], [3.538, 3.752, -12.305], [7.539, 8.266, -12.307], [2.265, 0.475, -10.986], [6.264, 11.539, -10.987], [6.215, 8.114, -10.99], [2.214, 3.905, -10.989], [1.985, 9.719, -10.296], [5.987, 2.298, -10.296], [2.019, 6.541, -10.199], [6.022, 5.473, -10.202], [1.947, 2.168, -9.199], [5.951, 9.847, -9.196], [0.016, 6.002, -8.547], [4.019, 6.01, -8.548], [7.706, 2.035, -8.276], [3.705, 9.977, -8.277], [0.238, 9.984, -8.293], [4.238, 2.028, -8.294], [-0.013, -0.003, -7.016], [-0.016, 4.092, -7.06], [0.028, 7.926, -7.075], [3.988, 12.015, -7.017], [4.03, 4.085, -7.076], [3.986, 7.919, -7.061], [5.991, -0.028, -5.705], [6.005, 4.051, -5.712], [6.011, 8.002, -5.751], [1.989, 12.035, -5.705], [2.009, 4.005, -5.751], [2.003, 7.956, -5.711], [6.003, 10.005, -4.164], [6.003, 2.001, -4.164], [6.003, 6.003, -4.164], [2.001, 10.005, -4.164], [2.001, 2.001, -4.164], [2.001, 6.003, -4.164], [8.004, 10.005, -2.616], [0.0, 2.001, -2.616], [0.0, 6.003, -2.616], [4.002, 10.005, -2.616], [4.002, 2.001, -2.616], [4.002, 6.003, -2.616], [0.0, 0.0, -1.308], [0.0, 4.002, -1.308], [0.0, 8.004, -1.308], [4.002, 12.006, -1.308], [4.002, 4.002, -1.308], [4.002, 8.004, -1.308], [6.003, 0.0, 0.0], [6.003, 4.002, 0.0], [6.003, 8.004, 0.0], [2.001, 12.006, 0.0], [2.001, 4.002, 0.0], [2.001, 8.004, 0.0], [6.003, 10.005, 1.549], [6.003, 2.001, 1.549], [6.003, 6.003, 1.549], [2.001, 10.005, 1.549], [2.001, 2.001, 1.549], [2.001, 6.003, 1.549], [8.004, 10.005, 3.098], [0.0, 2.001, 3.098], [0.0, 6.003, 3.098], [4.002, 10.005, 3.098], [4.002, 2.001, 3.098], [4.002, 6.003, 3.098], [0.0, 0.0, 4.406], [0.0, 4.002, 4.406], [0.0, 8.004, 4.406], [4.002, 12.006, 4.406], [4.002, 4.002, 4.406], [4.002, 8.004, 4.406], [6.0, -0.038, 5.741], [6.006, 3.984, 5.686], [5.998, 8.034, 5.731], [1.999, 12.015, 5.721], [1.997, 3.987, 5.717], [2.006, 8.03, 5.685], [2.012, 6.03, 7.202], [6.009, 5.985, 7.21], [6.01, 1.997, 7.244], [2.02, 10.008, 7.258], [1.965, 1.995, 7.305], [5.979, 9.995, 7.376], [0.01, 6.092, 8.727], [4.004, 5.954, 8.74], [4.019, 1.947, 8.793], [0.062, 10.046, 8.854], [7.948, 2.072, 8.873], [3.925, 9.932, 8.938], [4.006, 3.966, 10.066], [0.078, 4.169, 10.097], [0.081, 8.031, 10.141], [0.1, 0.046, 10.176], [4.066, 11.985, 10.196], [4.032, 7.846, 10.187], [5.945, 4.689, 11.383], [1.954, 7.342, 11.448], [6.055, 8.105, 11.494], [2.046, 0.464, 11.504], [2.038, 3.887, 11.488], [6.072, 11.465, 11.519], [5.916, 2.318, 11.582], [4.804, 5.256, 13.009], [4.696, 2.276, 13.006], [0.776, 6.82, 13.04], [4.777, 8.29, 13.067], [4.767, 11.313, 13.068], [0.781, 0.772, 13.081], [0.774, 3.795, 13.07], [0.835, 9.798, 13.133], [6.506, 9.804, 13.4], [2.47, 2.274, 13.419], [2.504, 5.306, 13.433], [6.521, 6.809, 13.497], [6.528, 0.791, 13.502], [2.494, 8.334, 13.53], [2.481, 11.274, 13.536], [6.527, 3.768, 13.522], [4.184, 9.8, 13.58], [4.23, 6.773, 13.603], [0.216, 5.307, 13.611], [0.226, 2.284, 13.634], [0.221, 11.283, 13.647], [0.222, 8.316, 13.648], [4.211, 3.786, 13.666], [4.204, 0.787, 13.679], [3.144, 6.803, 15.013], [3.128, 3.797, 15.02], [7.131, 8.29, 15.024], [7.149, 5.292, 15.026], [7.135, 11.299, 15.031], [3.121, 0.781, 15.036], [7.142, 2.292, 15.031], [3.156, 9.798, 15.052], [4.843, 2.29, 15.381], [0.857, 3.796, 15.353], [4.857, 8.3, 15.361], [4.862, 5.296, 15.363], [0.861, 6.786, 15.358], [4.856, 11.294, 15.376], [0.85, 0.801, 15.383], [0.845, 9.8, 15.4], [6.56, 9.795, 15.679], [2.564, 5.299, 15.677], [2.558, 2.294, 15.681], [6.571, 6.792, 15.696], [6.567, 0.794, 15.704], [2.573, 8.296, 15.707], [6.568, 3.796, 15.704], [2.565, 11.293, 15.714], [1.432, 5.296, 16.985], [5.435, 3.794, 16.996], [1.437, 8.291, 17.004], [5.435, 6.795, 16.991], [1.436, 11.3, 17.012], [5.436, 9.796, 16.995], [1.429, 2.295, 16.99], [5.433, 0.793, 16.998], [7.163, 8.295, 17.335], [3.159, 6.797, 17.337], [7.161, 11.295, 17.335], [3.158, 9.797, 17.364], [7.163, 2.294, 17.351], [3.156, 0.795, 17.335], [7.163, 5.295, 17.347], [3.158, 3.795, 17.324], [0.869, 6.792, 17.641], [4.867, 5.295, 17.637], [0.869, 9.796, 17.651], [4.872, 8.296, 17.642], [0.869, 0.797, 17.647], [4.871, 11.296, 17.646], [0.868, 3.796, 17.637], [4.869, 2.294, 17.644], [7.743, 6.794, 18.95], [3.741, 5.295, 18.95], [7.746, 9.798, 18.959], [3.742, 8.296, 18.953], [7.746, 0.794, 18.956], [3.74, 11.297, 18.954], [7.746, 3.794, 18.952], [3.742, 2.293, 18.954], [5.468, 9.797, 19.278], [1.459, 8.294, 19.291], [5.461, 0.791, 19.283], [1.46, 11.3, 19.292], [5.456, 3.798, 19.284], [1.467, 2.293, 19.278], [5.463, 6.793, 19.279], [1.465, 5.296, 19.279], [7.181, 8.295, 19.609], [3.186, 6.796, 19.616], [7.187, 11.299, 19.617], [3.187, 9.797, 19.623], [7.189, 2.294, 19.619], [3.185, 0.793, 19.616], [7.187, 5.294, 19.616], [3.179, 3.795, 19.608], [6.053, 8.297, 20.915], [2.049, 6.798, 20.92], [6.052, 11.3, 20.92], [2.052, 9.796, 20.926], [6.056, 2.295, 20.926], [2.05, 0.792, 20.919], [6.051, 5.291, 20.919], [2.052, 3.793, 20.916], [3.767, 11.296, 21.226], [7.766, 9.794, 21.238], [3.763, 2.297, 21.235], [7.768, 0.796, 21.223], [3.763, 5.291, 21.23], [7.772, 3.788, 21.22], [3.77, 8.301, 21.224], [7.764, 6.798, 21.229], [5.486, 9.799, 21.566], [1.493, 8.298, 21.585], [5.492, 0.798, 21.574], [1.49, 11.293, 21.576], [5.495, 3.792, 21.584], [1.486, 2.292, 21.566], [5.491, 6.791, 21.565], [1.49, 5.299, 21.565]]}}], "notes_on_the_results": {"notes": ["in cells 1 and 2 the two interfaces together are rich in the semiconductor's anions, as the search could choose among a face's endings and add atoms; a real contact with fewer to draw on could have another barrier", "the search could add or remove atoms at the chemical potentials given, as if from a reservoir, and the interface energy includes what that gained; had the two crystals been their only source, with pure elements left over or the alloy's proportions shifted, the same cells would give 2.35 J/m², or less if those elements reacted in turn", "along (001) this ordered alloy is a stack of pure planes, and the search tried only three of each face's four endings, so which parent compound's layer meets the contact, and a surplus of up to a plane, may come from that limit or from only a slight preference"]}, "run_times": ["structure search with the learned potential PET-MAD, 6 runs (133 to 269 atoms): 838 to 1,689 s each on 16 vCPUs (AMD EPYC).", "r²SCAN relaxation in our DFT code, 2 runs (231 to 269 atoms): 251 to 313 s each on 16 vCPUs (AMD EPYC).", "r²SCAN single point in our DFT code (231 atoms): 389 s on 60 vCPUs (AMD EPYC).", "r²SCAN single point in our DFT code (269 atoms): 181 s on 60 vCPUs (AMD EPYC)."]}